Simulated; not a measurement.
{"formula": "MnCoAl2", "space_group": "P4/mmm", "property": "magnetic moments under pressure", "method": {"name": "r²SCAN, from cells of slightly less and more volume with the shape and atoms relaxed, at 0 K", "program": "dft", "known_error": "In our tests of r²SCAN on three strongly magnetic metals, the net moment's fall with pressure was within 12% of the measured one in two of them, but three times too small in YFe₂, and in 29 crystals whose d ln m/d ln V was 1 or more, another meta-GGA found no magnetic order in half, and typically differed by a factor of two in the rest."}, "notes": ["The remaining notes are on the crystal's structure and ground state.", "r²SCAN puts the magnetic metals Cr, Fe and Co too low in energy beside many of their compounds, so one that has been made can seem unstable, most of all where that element is among its competing phases.", "r²SCAN can give a metal moments that are too large, or that the real one lacks, and can choose the wrong order."], "caution": "The crystal's structure or ground state is in some doubt; see the notes after the results.", "structure": {"cell": {"a": 2.801, "c": 6.32}, "sites": [["Mn", "1a", 0, 0, 0], ["Co", "1b", 0, 0, 0.5], ["Al", "2h", 0.5, 0.5, 0.2737]], "relaxed_in": "r²SCAN", "starting_structure": "a calculated one from the Materials Project"}, "values": {"log_moment_slope_with_log_volume": 2.34, "hydrostatic_bulk_modulus_GPa": 119}, "ground_state": {"method": "r²SCAN", "program": "dft", "energy_above_hull_meV_per_atom": 20, "magnetic_order": "ferrimagnetic"}, "notes_on_the_results": {"notes": ["With 2% less and more volume (steps of 0.02 in ln V), and the shape and atoms relaxed, in the same magnetic order, the pressure changes by +2.53 and −2.21 GPa, which is a bulk modulus of 119 GPa. Each 1% of volume changes a by 0.27% and c by 0.45%.", "The integral of the spin density's size, which is 0.90 μB per atom, changes by −4.45% when squeezed and by +4.91% when stretched, so d ln m/d ln V is 2.34. The net moment changes by −0.056 and +0.049 μB per formula unit.", "The remaining notes are on the crystal's structure and ground state.", "Learned potentials relaxed some other structures of this formula and put them higher, and DFT didn't calculate them, so one may still be lower."]}, "run_times": {"this_property": ["r²SCAN relaxation in a fixed cell, 7 runs (4 atoms, 4,046 k-points, spin-polarised): from 10 s (1 step) to 19 s (3 steps) on 16 vCPUs (AMD EPYC), summing to 94 s."]}}